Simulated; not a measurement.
{"formula": "SrCoF6", "space_group": "C2/m", "property": "electric field gradients and quadrupole couplings", "method": {"name": "r²SCAN+U (U = 2.3 eV on Co)", "program": "dft", "known_error": "In our tests on 74 crystals, none a known magnet or with a U, 83 quadrupole couplings lay typically 10% from the measured ones, but small ones can be far off, and in four salts with nearly degenerate d orbitals Fe's Mössbauer splittings were mostly 1.6 to 3 times too large."}, "notes": ["The gradients are for atoms at rest. Vzz is the tensor's principal value of largest size. A coupling is the size of eQVzz/h, for the isotope's tabulated quadrupole moment Q (Stone, IAEA, INDC(NDS)-0833, 2021). A site's number counts its element's sites in the structure's order.", "The gradients are those of the magnetic state, whose order, uneven filling of the orbitals or slight distortion can give a site a gradient or an asymmetry that the structure's symmetry forbids. Where it makes a site's atoms differ, the largest is given. An NQR line leaves out the hyperfine field of that order, which would split it.", "The remaining notes are on the crystal's structure and ground state.", "In our tests on five chlorides and bromides, the gap in r²SCAN with a U was up to 1.5 eV too narrow. We have tested no fluoride, whose gap may be several eV too narrow.", "r²SCAN+U can choose the wrong magnetic order, or give one to a crystal that really has none.", "With a U, an order of the d orbitals can distort a crystal far more than it really does."], "caution": "Some of these results are doubtful; see the notes after them.", "values": {"sites": {"Sr": {"Vzz_1e21_V_per_m2": -0.92, "asymmetry": 0.93, "isotope": "87Sr", "quadrupole_coupling_size_MHz": 6.76, "highest_NQR_line_MHz": 1.04}, "Co": {"Vzz_1e21_V_per_m2": 13.2, "asymmetry": 0.7, "Vzz_axis": "along c", "isotope": "59Co", "quadrupole_coupling_size_MHz": 135, "highest_NQR_line_MHz": 27.3}, "F1": {"Vzz_1e21_V_per_m2": 18.5, "asymmetry": 0.33}, "F2": {"Vzz_1e21_V_per_m2": 18.0, "asymmetry": 0.1}}}, "structure": {"cell": {"a": 6.077, "b": 7.145, "c": 4.614, "beta": 104.02}, "sites": [["Sr", "2a", 0, 0, 0], ["Co", "2d", 0, 0.5, 0.5], ["F", "4i", 0.2224, 0, 0.5705], ["F", "8j", 0.1037, 0.3272, 0.7767]], "relaxed_in": "r²SCAN+U (U = 2.3 eV on Co)", "starting_structure": "a calculated one, made by putting other elements into a structure from the Materials Project or the Crystallography Open Database and relaxing it with the learned potential PET-OMat"}, "ground_state": {"method": "r²SCAN+U", "program": "dft", "energy_above_hull_meV_per_atom": 0, "magnetic_order": "antiferromagnetic"}, "notes_on_the_results": {"notes": ["By Löwdin's projections, Co's d orbitals hold 6.82 electrons, and dxy + dx²−y² − (dxz + dyz)/2 − dz² is +0.40, with z along the axis of Vzz. These counts move charge from anions to cations, so they compare only between sites with like neighbours, and to about 0.03 electron. A positive imbalance makes Vzz more positive, but uneven p orbitals, which aren't counted, often outweigh it.", "Where the asymmetry is near 1, Vzz's sign and axis say little.", "The remaining notes are on the crystal's structure and ground state.", "The crystal's structure is within 0.1 Å of space group R-3m.", "The crystal's relaxation began in space group R-3m with 8 atoms in the primitive cell, and didn't keep that symmetry.", "The electrons with a U may settle in several states, and this is the lowest that a search found in this cell."]}, "run_times": {"this_property": ["r²SCAN+U single point with electric field gradients (16 atoms, 216 k-points, spin-polarised): 63 s on 16 vCPUs (AMD EPYC).", "r²SCAN+U single point (16 atoms, 216 k-points, spin-polarised): 2.5 min on 16 vCPUs (AMD EPYC).", "Together these used 57 vCPU-minutes."]}}